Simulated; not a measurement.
{"material": "YIr₂ on 6H-SiC(000-1)", "family": "contacts to silicon carbide", "design": {"semiconductor": "6H-SiC", "face": "(000-1)", "contact": "YIr2"}, "name": "YIr₂ on 6H-SiC(000-1)", "semiconductor": "6H-SiC", "semiconductor_face": "(000-1)", "contact": "YIr2", "contact_structure": "relaxed from COD 2310885", "contact_space_group": "Fd-3m", "spin": "none, so any magnetic order is left out", "terminating_element": null, "segregated_element": null, "method": "Periodic cells of alternating semiconductor and contact, each with two interfaces and its own orientation of the contact, which takes the strain. The learned potential PET-MAD chose each cell's endings and arrangement. Our DFT code then relaxed all but the semiconductor's middle in r²SCAN (PAW, 480 eV). A barrier joins r²SCAN's Fermi level to the bulk's HSE06 band edges through the electrostatic potential in that middle, with spin–orbit coupling in the valence edge. It is the named face's, and the interface energy is the mean of that face's and the opposite one's. The interface energy is against the bulk semiconductor and the strained contact, whose strain energy is the learned potential's, at the chemical potentials given, which are in the middle of any range that is left free, and against the pure element for any added atoms. That with no reservoir has each cell at the potentials that favour it least, of those that the two crystals allow. A relaxation has settled once its forces are under 0.12 eV/Å and the next step promises under 0.03 eV, or once they are under 0.35 eV/Å and two steps have gained under 0.03 eV.", "check_against_measurements": {"summary": "This method failed its comparison with measurements on such contacts. Against 8 published barriers of cleanly laid or reacted contacts on bare 6H-SiC, it was 0.39 eV off (root mean square), and 0.18 eV too high on average. Seven more, on oxygen-covered 3C-SiC, were 0.71 eV too low. Over all 15, the difference between two contacts was 0.51 eV off, which is worse than the 0.41 eV of predicting none, and had the right sign in only 12 of 23 pairs that differ by 0.2 eV or more. Most compounds, and interface energies, are unchecked. The calculated gaps are 0.11 to 0.14 eV under the measured ones in Hara's thesis (Kyoto University). So these values are this method's, and aren't known to be a real contact's.", "properties": {}}, "notes": ["with one cell, the barrier is that of the arrangement found, and another search could give a different one", "on this polar face the barrier is rough, as the potential's slope in the semiconductor's middle is followed in a straight line to the face", "every interface is clean and at 0 K; the search lets the outer 3 to 4 Å of each crystal mix, which for a reactive metal can take up most or all of the contact, as that may be only 11 Å thick", "the search is short and can miss the lowest arrangement, and the barriers have no image lowering or band bending", "the k-mesh is shifted to leave out the zone's centre, so states at a band's very edge aren't sampled; a negative barrier means that the Fermi level lies in the band, and its size is rough", "VASP supplied the band edges' small steps from the k-mesh to the true extrema, and the spin–orbit shift", "the search could add or remove outer atoms, so the element that meets the contact needn't be the one that usually ends this face"], "electron_barrier_eV": 0.96, "hole_barrier_eV": 1.94, "hse06_band_gap_eV": 2.91, "interface_energy_J_per_m2": 1.26, "interface_energy_with_no_reservoir_J_per_m2": 1.61, "values_are": "means over the cells", "cells_without_a_result": 0, "barrier_standard_error_eV": 0.27, "barrier_standard_error_is": "from the 0.27 eV by which such a contact's cells usually scatter", "chemical_potentials_against_the_elements_eV": {"Si": -0.36, "C": -0.36, "Y": -1.33, "Ir": -0.66}, "cells": [{"contact_face": "(111)", "contact_strains_percent": [-0.0, -0.0], "area_angstrom2": 24.6, "formula": "C24Ir12Si27Y6", "electron_barrier_eV": 0.96, "hole_barrier_eV": 1.94, "interface_energy_J_per_m2": 1.26, "rough_electron_barrier_at_the_opposite_face_eV": 1.3, "k_mesh": [6, 6, 1], "largest_force_eV_per_angstrom": 0.032, "relaxation_settled": true, "thickest_mixed_layer_angstrom": 0.0, "contact_atoms": 18, "contact_atoms_over_3.6_angstrom_from_the_semiconductors": 11, "structure_from_the_learned_potential": {"lattice_angstrom": [[4.615, 2.664, 0.0], [-4.615, 2.664, 0.0], [-1.538, 0.885, 34.989]], "species": ["Ir", "Ir", "Ir", "Y", "Y", "Ir", "Si", "Si", "Si", "C", "C", "C", "Si", "Si", "Si", "C", "C", "C", "Si", "Si", "Si", "C", "C", "C", "Si", "Si", "Si", "C", "C", "C", "Si", "Si", "Si", "C", "C", "C", "Si", "Si", "Si", "C", "C", "C", "Si", "Si", "Si", "C", "C", "C", "Si", "Si", "Si", "C", "C", "C", "Si", "Si", "Si", "Ir", "Ir", "Ir", "Y", "Ir", "Y", "Ir", "Ir", "Ir", "Y", "Ir", "Y"], "cartesian_positions_angstrom": [[-0.738, 4.873, -14.962], [1.507, 3.536, -14.956], [-0.774, 2.259, -14.957], [1.535, 0.891, -13.395], [3.073, 3.554, -12.617], [-0.006, 3.558, -12.504], [1.362, 4.411, -10.442], [-1.422, 4.304, -10.442], [0.062, 1.946, -10.444], [3.078, 3.554, -9.951], [-3.077, 3.555, -9.86], [0.001, 3.554, -9.539], [-1.539, 0.89, -7.949], [-3.077, 3.554, -7.909], [0.0, 3.554, -7.743], [1.568, 2.655, -7.254], [-0.005, 0.032, -7.254], [-1.563, 2.647, -7.253], [-1.551, 2.654, -5.351], [-0.002, 0.019, -5.352], [1.557, 2.659, -5.352], [1.539, 0.889, -4.716], [-1.537, 0.888, -4.711], [0.001, 3.553, -4.74], [1.538, 0.888, -2.831], [-1.538, 0.888, -2.831], [0.0, 3.553, -2.831], [0.0, 1.776, -2.204], [1.538, 4.441, -2.204], [-1.538, 4.441, -2.204], [0.0, 1.776, -0.317], [1.538, 4.441, -0.317], [-1.538, 4.441, -0.317], [-1.538, 2.664, 0.307], [0.0, 0.0, 0.307], [1.538, 2.664, 0.307], [-1.538, 2.664, 2.2], [0.0, 0.0, 2.2], [1.538, 2.664, 2.2], [0.0, 1.776, 2.831], [1.538, 4.441, 2.831], [-1.538, 4.441, 2.831], [0.0, 1.775, 4.713], [1.538, 4.439, 4.718], [-1.538, 4.439, 4.712], [1.539, 0.891, 5.348], [-1.534, 0.884, 5.348], [-0.004, 3.548, 5.349], [1.538, 0.892, 7.233], [-0.007, 3.547, 7.233], [-1.532, 0.881, 7.233], [-1.547, 2.655, 7.859], [-4.605, 2.658, 7.861], [1.536, 2.672, 7.86], [-1.869, 2.489, 9.713], [0.317, 5.126, 9.715], [1.556, 3.034, 9.714], [-0.416, 3.292, 11.241], [1.52, 1.371, 11.244], [-1.108, 0.65, 11.247], [-3.077, 1.771, 12.994], [-0.002, 1.774, 13.474], [-1.537, 4.437, 14.015], [0.776, 0.448, 15.662], [0.762, 3.112, 15.666], [-1.537, 1.764, 15.669], [3.075, 1.775, 17.289], [-3.08, 1.776, 17.886], [-0.0, 1.776, 18.356]]}, "structure_relaxed_in_r2scan": {"lattice_angstrom": [[4.615, 2.664, 0.0], [-4.615, 2.664, 0.0], [-1.545, 0.889, 34.942]], "species": ["Ir", "Ir", "Ir", "Y", "Y", "Ir", "Si", "Si", "Si", "C", "C", "C", "Si", "Si", "Si", "C", "C", "C", "Si", "Si", "Si", "C", "C", "C", "Si", "Si", "Si", "C", "C", "C", "Si", "Si", "Si", "C", "C", "C", "Si", "Si", "Si", "C", "C", "C", "Si", "Si", "Si", "C", "C", "C", "Si", "Si", "Si", "C", "C", "C", "Si", "Si", "Si", "Ir", "Ir", "Ir", "Y", "Ir", "Y", "Ir", "Ir", "Ir", "Y", "Ir", "Y"], "cartesian_positions_angstrom": [[-0.754, 4.878, -14.942], [1.528, 3.543, -14.954], [-0.773, 2.234, -14.947], [1.537, 0.888, -13.392], [3.076, 3.551, -12.567], [0.006, 3.549, -12.548], [1.372, 4.428, -10.441], [-1.445, 4.304, -10.441], [0.072, 1.926, -10.441], [3.076, 3.553, -9.937], [-3.077, 3.552, -9.811], [-0.001, 3.553, -9.557], [-1.539, 0.888, -7.949], [-3.077, 3.552, -7.897], [-0.001, 3.553, -7.761], [1.562, 2.658, -7.245], [-0.007, 0.025, -7.245], [-1.557, 2.646, -7.245], [-1.55, 2.652, -5.352], [-0.004, 0.017, -5.352], [1.555, 2.66, -5.352], [1.539, 0.888, -4.714], [-1.538, 0.888, -4.707], [0.0, 3.553, -4.734], [1.538, 0.888, -2.831], [-1.538, 0.888, -2.831], [0.0, 3.553, -2.831], [0.0, 1.776, -2.204], [1.538, 4.441, -2.204], [-1.538, 4.441, -2.204], [0.0, 1.776, -0.317], [1.538, 4.441, -0.317], [-1.538, 4.441, -0.317], [-1.538, 2.664, 0.307], [0.0, 0.0, 0.307], [1.538, 2.664, 0.307], [-1.538, 2.664, 2.2], [0.0, 0.0, 2.2], [1.538, 2.664, 2.2], [0.0, 1.776, 2.831], [1.538, 4.441, 2.831], [-1.538, 4.441, 2.831], [-0.0, 1.777, 4.716], [1.538, 4.441, 4.722], [-1.538, 4.441, 4.716], [1.538, 0.893, 5.348], [-1.534, 0.886, 5.348], [-0.004, 3.551, 5.348], [1.538, 0.896, 7.235], [-0.006, 3.551, 7.235], [-1.534, 0.885, 7.235], [-1.547, 2.659, 7.862], [-4.607, 2.662, 7.861], [1.536, 2.675, 7.861], [-1.878, 2.466, 9.721], [0.34, 5.136, 9.72], [1.534, 3.059, 9.721], [-0.443, 3.3, 11.248], [1.535, 1.396, 11.242], [-1.097, 0.64, 11.242], [-3.075, 1.773, 12.945], [0.003, 1.781, 13.453], [-1.539, 4.44, 14.001], [0.756, 0.439, 15.625], [0.775, 3.105, 15.622], [-1.54, 1.78, 15.626], [3.072, 1.776, 17.284], [-3.074, 1.777, 17.812], [-0.0, 1.779, 18.305]]}}], "notes_on_the_results": {"notes": ["the search could add or remove atoms at the chemical potentials given, as if from a reservoir, and the interface energy includes what that gained; had the two crystals been their only source, with pure elements left over, the same cells would give 1.61 J/m², or less if those elements reacted in turn"]}, "run_times": ["structure search with the learned potential PET-MAD (69 atoms): 430 s on 16 vCPUs (AMD EPYC).", "r²SCAN relaxation in our DFT code (69 atoms): 75 s on 16 vCPUs (AMD EPYC).", "r²SCAN single point in our DFT code (69 atoms): 108 s on 16 vCPUs (AMD EPYC)."]}